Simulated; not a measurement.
{"formula": "NiHfON", "space_group": "P2_1/m", "property": "plasma frequency and Fermi velocity", "method": {"name": "r²SCAN", "program": "The DFT code and BoltzTraP2 26.3.1", "known_error": "In our tests on 28 metals, its plasma frequencies missed the measured ones by 13% in the median and were mostly too high, most of all in the magnets Fe and FeSn, at 1.7 and 2.6 times the measured."}, "notes": ["BoltzTraP2 interpolated the bands from 890 irreducible k-points. The sums over the Fermi surface are at 300 K, without spin–orbit coupling. The plasma frequency is Drude's, unscreened. All electrons are taken to have one mean free path λ, which isn't calculated. Correlations that make electrons heavier are left out.", "These are the figures of the magnetic order that is given, and can change much with that order."], "caution": "The crystal's structure or ground state is in some doubt; see the notes after the results.", "structure": {"cell": {"a": 3.13, "b": 3.428, "c": 7.808, "beta": 90.44}, "sites": [["Ni", "2e", 0.2473, 0.25, 0.0634], ["Hf", "2e", 0.7545, 0.25, 0.6668], ["O", "2e", 0.2504, 0.25, 0.4885], ["N", "2e", 0.7482, 0.25, 0.2065]], "relaxed_in": "r²SCAN", "starting_structure": "a calculated one from the Open Quantum Materials Database"}, "values": {"plasma_frequency_eV": 1.89, "rms_fermi_velocity_1e5_m_per_s": 2.35, "resistivity_times_mean_free_path_1e-16_ohm_m2": 35.6, "lowest_plasma_frequency_eV": 0.62, "highest_plasma_frequency_eV": 2.36, "resistivity_times_mean_free_path_along_best_axis_1e-16_ohm_m2": 22.0, "resistivity_times_mean_free_path_along_worst_axis_1e-16_ohm_m2": 218}, "ground_state": {"method": "r²SCAN", "program": "dft", "energy_above_hull_meV_per_atom": 504, "magnetic_order": "antiferromagnetic"}, "notes_on_the_results": {"notes": ["The plasma frequency is 2.36 eV along a, 2.18 along b and 0.62 normal to the ab plane, with a root mean square of 1.89. On their own k-mesh, these sums have 0.26 states per eV and atom at the Fermi level.", "The resistivity times λ is 22.0 × 10⁻¹⁶ Ω m² at 2° from a, 29.2 along b and 218 at 2° from the normal to the ab plane, with a harmonic mean of 35.6.", "The remaining notes are on the crystal's structure and ground state.", "The crystal's structure is within 0.1 Å of space group Pmmn.", "The crystal's relaxation began in space group P4/nmm with 8 atoms in the primitive cell, and didn't keep that symmetry.", "DFT often gives a metal weak moments that the real one lacks, so this one's may not be real.", "Against the structure on which the magnetic orders were first compared, the lowest one's relaxation strains the crystal by up to 4.8% and shifts atoms by up to 0.50 Å."]}, "run_times": {"this_property": ["r²SCAN single point with band energies, 6 runs (16 atoms, 540 k-points, spin-polarised): from 29 s (bands at 445 k-points) to 70 s (bands at 320 k-points) on 16 vCPUs (AMD EPYC), summing to 5.2 min.", "BoltzTraP2, band interpolation and Boltzmann transport, 3 runs (16 atoms, 14 bands): from 3 s (126 irreducible k-points) to 5 s (890 irreducible k-points) on 4 vCPUs (AMD EPYC), summing to 11 s.", "Together these used 83 vCPU-minutes."]}}